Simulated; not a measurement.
{"formula": "ZnTa4Te4Se4", "space_group": "F-43m", "property": "relaxed structure and formation energy", "method": {"name": "r²SCAN+rVV10", "program": "dft"}, "notes": ["A learned potential took the relaxation's first steps, and DFT finished it. No distortion of lower symmetry was looked for, except any that an order of spins or orbitals brings, so the crystal may be unstable against one.", "The values with spin–orbit coupling rest on a further run, with no atom moved. All the others leave it out.", "The hull is built from a list of measured and predicted phases of these elements, in the same method. Most of those were relaxed by a learned potential and then loosely by DFT, which in a few left the potential's cell as it was.", "In our tests the cohesive energies of 22 transition metals missed by 0.4 eV per atom on average, and a compound carries its elements' errors in proportion.", "Our list of phases has no other structure of this formula, so none was compared.", "With spin–orbit coupling a gap in r²SCAN+rVV10 is usually too narrow, so it needn't be nearer the real one than the gap without."], "caution": "Some of these results are doubtful; see the notes after them.", "structure": {"cell": {"a": 10.874}, "sites": [["Zn", "4a", 0, 0, 0], ["Ta", "16e", 0.4009, 0.4009, 0.4009], ["Te", "16e", 0.1352, 0.1352, 0.1352], ["Se", "16e", 0.6308, 0.6308, 0.6308]], "relaxed_in": "r²SCAN+rVV10", "before_relaxation": {"source": "a guess, made by putting other elements into another crystal's structure, and relaxing or resizing it with learned potentials", "space_group": "F-43m", "cell": {"a": 10.967}, "sites": [["Zn", "4a", 0, 0, 0], ["Ta", "16e", 0.4016, 0.4016, 0.4016], ["Te", "16e", 0.1351, 0.1351, 0.1351], ["Se", "16e", 0.629, 0.629, 0.629]]}}, "values": {"formation_energy_eV_per_atom": -0.7, "energy_above_hull_meV_per_atom": 0, "cohesive_energy_eV_per_atom": 5.0, "band_gap_eV": 0.47, "gap_is_direct": false, "least_direct_gap_eV": 0.69, "density_g_per_cm3": 8.35, "volume_Å3_per_atom": 24.72, "magnetic_order": "none", "formation_energy_with_spin_orbit_eV_per_atom": -0.694, "band_gap_with_spin_orbit_eV": 0.26, "least_direct_gap_with_spin_orbit_eV": 0.63, "dimensions_of_bonding": 3, "is_polar": false, "nearest_neighbours_Å": {"Ta–Se": 2.55, "Zn–Te": 2.55}, "neighbours": {"Zn": "4 Te at 2.55 Å [ZnTe₄ tetrahedron]", "Ta": "3 Se at 2.55 Å, 3 Te at 2.94 Å and 3 Ta at 3.05 Å [TaSe₃Te₃ octahedron, angles 74 to 104°]", "Te": "1 Zn at 2.55 Å and 3 Ta at 2.94 Å", "Se": "3 Ta at 2.55 Å"}, "lowest_mixture_of_other_formulas": [{"formula": "Ta7Se12", "space_group": "C2/m", "share_of_atoms": 0.439, "formation_energy_eV_per_atom": -0.915, "structure_is_by_analogy": true}, {"formula": "TaTe2", "space_group": "C2/m", "share_of_atoms": 0.254, "formation_energy_eV_per_atom": -0.428, "structure_is_from": "the Materials Project"}, {"formula": "ZnTe", "space_group": "F-43m", "share_of_atoms": 0.154, "formation_energy_eV_per_atom": -0.534, "structure_is_from": "the Materials Project"}, {"formula": "Ta2Te2Se", "space_group": "C2/m", "share_of_atoms": 0.154, "formation_energy_eV_per_atom": -0.58, "structure_is_from": "OQMD"}], "energy_above_that_mixture_meV_per_atom": -18}, "notes_on_the_results": {"notes": ["With a gap as narrow as this crystal's, r²SCAN+rVV10 can put the wrong valley lowest, as it does in Ge.", "Through its 4 Te, Zn shares corners with 12 Ta. Through its 3 Te and 3 Se, Ta shares edges with 6 Ta, and corners with 3 Zn.", "The formation energy is relative to hcp Zn, bcc Ta, trigonal Te and trigonal Se.", "The relaxed crystal is itself among the listed phases, one built by analogy with a form of GaTa₄Te₄Se₄.", "No moments survive from a start with parallel spins.", "The band gap is indirect, from Γ to X. The least direct gap lies at X.", "In r²SCAN+rVV10, a gap as narrow as this crystal's is often half the real one, or less."], "on_the_method": {"known_error": "On compounds with a large volume per atom in our tests, it missed measured formation enthalpies by 0.06 eV per atom and volumes by 1.7% on average. Its competing phases and elements may have used any of our builds. Put on one zero, their energies agreed within 0.13 meV per atom in nine of ten, but about one magnetic run in fifty ended in another state."}}, "run_times": {"relaxation_and_ground_state": ["The learned potential PET-MAD, first guess at the structure, which DFT may not use (13 atoms): 7 s on 4 vCPUs (Intel Xeon).", "r²SCAN+rVV10 single point, 4 runs (13 atoms): from 13 s (4×4×4 k-mesh) to 16 s (128 k-points) on 4 vCPUs (AMD EPYC), summing to 60 s.", "r²SCAN+rVV10 relaxation (13 atoms, 4×4×4 k-mesh, 5 steps): 20 s on 4 vCPUs (AMD EPYC).", "r²SCAN+rVV10 single point with band energies (13 atoms, 4×4×4 k-mesh, bands at 33 k-points): 11 s on 16 vCPUs (AMD EPYC).", "r²SCAN+rVV10 single point with band energies, 2 runs (13 atoms, 4×4×4 k-mesh): 16 s (bands at 6 k-points) and 18 s (bands at 12 k-points) on 4 vCPUs (AMD EPYC).", "r²SCAN+rVV10+SOC single point with band energies, 2 runs (13 atoms, 4×4×4 k-mesh): 15 s (with a search for the band edges over many further k-points) and 19 s (bands at 8 k-points) on 16 vCPUs (AMD EPYC).", "Together these used 20 vCPU-minutes."]}}